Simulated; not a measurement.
{"formula": "TiBr2", "space_group": "P-3m1", "property": "relaxed structure and ground state", "method": {"name": "SCAN", "program": "VASP 6.6.1", "in_general": "The crystal is relaxed with density functional theory in VASP, a plane-wave PAW code, using SCAN, a meta-GGA functional, with spin. DFT starts from a learned potential's guess (PET-MAD or PET-OMat) where that lies near the starting structure, and from the starting structure too where the guess goes far. A few collinear magnetic orders are tried wherever a moment survives, and the relaxation keeps the starting symmetry unless such an order lowers it. All this is at 0 K, for perfectly ordered crystals, without zero-point energy, spin–orbit coupling, a Hubbard U or long-range dispersion forces. VASP gives the energies, forces and stresses, and our own optimiser moves the atoms and the cell, with the stress corrected for the finite cutoff."}, "caution": "Some of these results are doubtful; see the notes after them.", "structure": {"cell": {"a": 3.837, "c": 6.446}, "sites": [["Ti", "1a", 0, 0, 0], ["Br", "2d", "1/3", "2/3", 0.2365]], "relaxed_in": "SCAN", "starting_structure": "a calculated one from the Materials Project", "before_relaxation": {"space_group": "P-3m1", "cell": {"a": 3.881, "c": 6.424}, "sites": [["Ti", "1a", 0, 0, 0], ["Br", "2d", "1/3", "2/3", 0.2349]]}}, "values": {"volume_Å3_per_atom": 27.4, "density_g_per_cm3": 4.2, "formation_energy_eV_per_atom": -1.358, "band_gap_eV": 1.02, "least_direct_gap_eV": 1.21, "magnetic_order": "antiferromagnetic", "net_spin_moment_μB_per_formula_unit": 0.0, "largest_atomic_spin_moment_μB": 1.55}, "measured": ["Measured at an unlisted temperature: a = 3.629 Å and c = 6.492 Å (Ehrlich et al., Zeitschrift für anorganische und allgemeine Chemie 312, 80, 1961; COD 1535971). The relaxed volume is 11.0% larger. Only the cell is compared, since that entry's coordinates are uncertain."], "notes_on_the_results": {"notes": ["Relaxed TiBr₂: space group P-3m1, 3 atoms in the primitive cell, 27.40 Å³ per atom, 4.20 g/cm³", "Neighbours: Ti has 6 Br at 2.69 Å [TiBr₆ octahedron]. Br has 3 Ti at 2.69 Å. The shortest Ti–Ti distance is 3.84 Å.", "The strongest bonds, judged by their lengths, form layers, and the shortest contact between those is Br–Br at 4.06 Å.", "DFT ends in this structure both from the starting structure and from a learned potential's guess.", "Formation energy: −1.358 eV per atom, from ω-Ti (space group P6/mmm, ferrimagnetic in SCAN, unlike the real metal; SCAN puts this form 27 meV per atom lower than hcp Ti) and solid Br₂ (space group Cmce).", "Magnetism: undecided, since the states that were compared may fill their orbitals differently. The results here are for the one that ends lowest, which is antiferromagnetic, with no net moment. Spins are opposed in 2/3 of the Ti–Ti pairs at 3.84 Å. The spins form alternating (011) layers, 3.0 Å apart. The moments within atomic spheres, whose radii are about 0.4 of each atom's shortest bond and so grow with it, are Ti ±1.55 μB.", "This is the lowest state found from seven collinear starts. On the structure relaxed from parallel spins, rougher runs with fewer k-points give the states these energies in meV per Ti, by the share of Ti–Ti pairs that are opposed: this order (2/3 at 3.88 Å, all at 6.38 Å and 2/3 at 6.73 Å), −32; 2/3 at 3.88 Å, none at 6.38 Å and 2/3 at 6.73 Å, −32; 2/3 at 3.88 Å, all at 6.38 Å and 1/3 at 6.73 Å, −28; 2/3 at 3.88 Å, none at 6.38 Å and 1/3 at 6.73 Å, −28; parallel, 0. With each relaxed and with the full k-points, this state lies 35 meV per Ti below parallel spins. The list leaves out further states, from +0.1 up.", "This order drops a symmetry axis through the Ti ions, whose partly filled d level can then take a filling of its orbitals that parallel spins may have missed. So its difference from parallel spins may not be a coupling of the spins and isn't counted as one, and the order is in doubt.", "This order strains the crystal by up to 0.6%, which is averaged out in the structure above.", "Band gap (SCAN): 1.02 eV, indirect. The least direct gap is 1.21 eV. That is in the zone of the magnetic cell, which is twice as large as the crystal's primitive cell and folds its bands."], "on_the_method": {"caveats": ["This order drops a symmetry axis through the Ti ions, whose partly filled d level can then take a filling of its orbitals that parallel spins may have missed. So its difference from parallel spins may not be a coupling of the spins and isn't counted as one, and the order is in doubt."]}}, "run_times": {"this_calculation": ["VASP, SCAN single point, 12 runs: from 24 s (3 atoms, 144 k-points, light settings) to 11 min (12 atoms, 48 k-points, spin-polarised, light settings) on 4 vCPUs, summing to 34 min.", "The learned potential PET-OMat, finite-difference Hessian to precondition DFT's relaxation, 6 runs: from 9 s to 13 s (both of those: 6 atoms) on 4 vCPUs (AMD EPYC), summing to 67 s.", "VASP, SCAN relaxation, 3 runs (spin-polarised): from 4.1 min (3 atoms, 375 k-points, 6 steps) to 7.2 min (6 atoms, 135 k-points, 3 steps) on 16 vCPUs, summing to 16 min.", "VASP, SCAN relaxation, 3 runs (3 atoms, spin-polarised, 3 steps): from 2.3 min (144 k-points) to 3.2 min (288 k-points) on 4 vCPUs, summing to 7.9 min.", "VASP, SCAN single point with band energies (6 atoms, 135 k-points, bands at 212 k-points, spin-polarised): 9.4 min on 16 vCPUs (AMD EPYC).", "Together these used 9.7 vCPU-hours."]}}